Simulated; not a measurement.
{"material": "amorphous Hf₉₁Lu₉ oxide", "family": "amorphous high-κ oxides", "design": {"base": "Hf", "second": "Lu", "second_percent": 9, "third": null, "third_percent": 0, "fourth": null, "fourth_percent": 0, "nitrogen": 0}, "nominal_atomic_percent": {"Hf": 30.8, "Lu": 3.05, "O": 66.16}, "method": "The learned potential PET-MAD-S 1.6 cooled 6 melts of about 100 atoms (starting temperature 4100 to 4500 K) at 90 to 290 K/ps, with its pressure corrected to DFT's, to 45% of their starting temperature, and then to 300 K in a few ps. r²SCAN+rVV10 then relaxed each glass's atoms and volume at 0 K. Springs kept the hot anions from pairing. So fast a quench leaves more disorder than a real glass has, and the composition may really crystallise or unmix. VASP then calculated the cells in r²SCAN+rVV10 at one k-point, without spin. A cell counts as relaxed if no force is over 0.15 eV/Å. A learned potential proposes how the ions follow a strain or a field, and directions in which it slides are pinned. That can leave one cell's modulus a fifth too high. The moduli are Voigt's averages, an upper bound. Neighbours are counted within 1.32 times the cation's usual distance to its three nearest anions, and their means are over the cations. The mean bond length averages each kind of bond's median. The formation energy is from the elements' crystals and molecules, whose runs had their own cutoff and k-meshes, with no correction. The electrons' responses are plain r²SCAN's. The spectrum is of independent electrons on a finer mesh, with the empty bands raised by HSE06's shift. Tauc's line is fitted where α is 30,000 to 200,000 per cm, and no gap is given where it ends well below the cells' lowest transitions. The index is at 633 nm, from ε∞ in a finite field, with that spectrum's dispersion.", "check_against_measurements": {"summary": "Against measurements on dense films and bulk glasses of oxides and oxynitrides, this method's mean error, and its root-mean-square error in a change, were: density 1% low and 5% (45 cases); Young's modulus 18% low and 21% (29 cases); index 1% high and 3% (34 cases); dielectric constant κ 3% low and 37% (76 cases); Tauc gap 13% low and 23% (31 cases, and 1 with no value). Over amorphous materials of all sorts, they were 1% high and 2% for 50 bond lengths, and 1% high and 13% for 53 coordination numbers. No formation energy or thermal conductivity was compared.", "properties": {"density": {"bar": "met", "least_change_taken_as_resolved": "12%"}, "Young's modulus": {"bar": "missed, with an error in a change of 21% (23% among films), against a bar of 11% and 64% for predicting no change", "least_change_taken_as_resolved": "26%"}, "refractive index": {"bar": "missed, with an error in a change of 4.1% among films, against a bar of 3.5% and 19% for predicting no change", "least_change_taken_as_resolved": "7%"}, "dielectric constant κ": {"bar": "missed, with an error in a change of 37% (45% among films), against a bar of 15% and 90% for predicting no change", "least_change_taken_as_resolved": "57%"}, "Tauc gap": {"bar": "missed, with an error in a change of 23%, against a bar of 9% and 39% for predicting no change", "least_change_taken_as_resolved": "26%"}, "mean bond length": {"bar": "missed, with an error in a change of 2.7% among films, against a bar of 2% and 22% for predicting no change", "least_change_taken_as_resolved": "4%"}, "mean coordination number": {"bar": "missed, with an error in a change of 13% (15% among films), against a bar of 10% and 69% for predicting no change", "least_change_taken_as_resolved": "17%"}}}, "density_g_per_cm3": {"mean": 9.497, "standard_error": 0.053, "cells": 6}, "youngs_modulus_gpa": {"mean": 150.488, "standard_error": 5.339, "cells": 6}, "refractive_index": {"mean": 2.084, "standard_error": 0.008, "cells": 4}, "static_dielectric_constant": {"mean": 17.988, "standard_error": 0.533, "cells": 4}, "tauc_gap_ev": {"mean": 5.522, "standard_error": 0.035, "cells": 4}, "mean_coordination": {"mean": 6.436, "standard_error": 0.037, "cells": 6}, "mean_bond_length_angstrom": {"mean": 2.12, "standard_error": 0.003, "cells": 6}, "formation_energy_ev_per_atom": {"mean": -3.739, "standard_error": 0.005, "cells": 6}, "reuss_lower_bound_on_youngs_modulus_gpa": 133.528, "neighbours": {"Hf": {"O": {"number": 6.402, "median_distance_angstrom": 2.106}}, "Lu": {"O": {"number": 6.778, "median_distance_angstrom": 2.262}}, "O": {"Hf": {"number": 2.982, "median_distance_angstrom": 2.106}, "Lu": {"number": 0.309, "median_distance_angstrom": 2.262}}}, "spectrum": {"note": "Near and below the gap it includes the defect states that so fast a quench leaves.", "photon_energy_ev": [4.5, 5.0, 5.5, 6.0, 6.5, 7.0, 7.5, 8.0, 8.5], "epsilon_2": [0.0, 0.0, 0.038, 0.339, 1.258, 2.772, 4.197, 5.16, 5.453]}, "notes_on_the_results": {"remarks": ["1 of the 6 melts showed Bragg peaks at first, and ended amorphous only when cooled again, faster.", "HSE06's highest filled and lowest empty levels at Γ, which may be a defect's, lie 5.37, 5.36, 5.19, 5.15 eV apart in the cells. It puts the six levels on each side of the gap 1.12 eV further apart, on average, than r²SCAN does.", "Tauc's line is fitted to the cells' mean r²SCAN spectrum of independent electrons, raised by that much, where α is 30,000 to 200,000 cm⁻¹. α first reaches 10,000 cm⁻¹ at 5.65 eV and 100,000 cm⁻¹ at 6.35 eV.", "The cells' own indices are 2.071, 2.108, 2.075, 2.081, and those cells' mean density is 9.494 g/cm³."]}, "run_times": ["melt and quench on the learned potential PET-MAD-S 1.6 (with VASP's single points, to correct its pressure), 6 runs (98 to 103 atoms): 5,828 to 15,591 s each on 4 vCPUs (AMD EPYC).", "r²SCAN+rVV10 relaxation in VASP, 6 runs (98 to 103 atoms): 884 to 3,746 s each on 16 vCPUs (AMD EPYC, Intel Xeon).", "r²SCAN response to a field in VASP, 4 runs (98 to 103 atoms): 1,812 to 2,919 s each on 16 vCPUs (AMD EPYC).", "r²SCAN+rVV10 force constants in VASP, 4 runs (98 to 103 atoms): 861 to 1,534 s each on 16 vCPUs (AMD EPYC).", "r²SCAN+rVV10 elastic constants in VASP, 6 runs (98 to 103 atoms): 1,092 to 2,067 s each on 16 vCPUs (AMD EPYC, Intel Xeon).", "HSE06 levels in VASP, 4 runs (98 to 103 atoms): 309 to 585 s each on 16 vCPUs (AMD EPYC).", "r²SCAN optical spectrum in VASP, 4 runs (98 to 103 atoms): 700 to 1,945 s each on 16 vCPUs (AMD EPYC, Intel Xeon)."]}